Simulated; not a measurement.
{"material": "amorphous Hf₇₉Si₂₁ oxynitride with 14% N", "family": "amorphous high-κ oxides", "design": {"base": "Hf", "second": "Si", "second_percent": 21, "third": null, "third_percent": 0, "fourth": null, "fourth_percent": 0, "nitrogen": 14}, "nominal_atomic_percent": {"Hf": 27.53, "N": 9.12, "O": 56.03, "Si": 7.32}, "method": "One cell of this glass, which learned potentials quenched from the melt and DFT then relaxed. One cell's values scatter about the glass's. Springs kept the hot anions from pairing. So fast a quench leaves more disorder than a real glass has, and the composition may really crystallise or unmix. VASP then calculated the cells in r²SCAN+rVV10 at one k-point, without spin. A cell counts as relaxed if no force is over 0.15 eV/Å. A learned potential proposes how the ions follow a strain or a field, and directions in which it slides are pinned. That can leave one cell's modulus a fifth too high. The moduli are Voigt's averages, an upper bound. Neighbours are counted within 1.32 times the cation's usual distance to its three nearest anions, and their means are over the cations. The mean bond length averages each kind of bond's median. The formation energy is from the elements' crystals and molecules, whose runs had their own cutoff and k-meshes, with no correction. The electrons' responses are plain r²SCAN's. The spectrum is of independent electrons on a finer mesh, with the empty bands raised by HSE06's shift. Tauc's line is fitted where α is 30,000 to 200,000 per cm, and no gap is given where it ends well below the cells' lowest transitions. The index is at 633 nm, from ε∞ in a finite field, with that spectrum's dispersion.", "check_against_measurements": {"summary": "Against measurements on dense films and bulk glasses of oxides and oxynitrides, this method's mean error, and its root-mean-square error in a change, were: density 1% low and 5% (45 cases); Young's modulus 18% low and 21% (29 cases); index 1% high and 3% (34 cases); dielectric constant κ 3% low and 37% (76 cases); Tauc gap 13% low and 23% (31 cases, and 1 with no value). Over amorphous materials of all sorts, they were 1% high and 2% for 50 bond lengths, and 1% high and 13% for 53 coordination numbers. No formation energy or thermal conductivity was compared.", "properties": {"density": {"bar": "met", "least_change_taken_as_resolved": "12%"}, "Young's modulus": {"bar": "missed, with an error in a change of 21% (23% among films), against a bar of 11% and 64% for predicting no change", "least_change_taken_as_resolved": "26%"}, "refractive index": {"bar": "missed, with an error in a change of 4.1% among films, against a bar of 3.5% and 19% for predicting no change", "least_change_taken_as_resolved": "7%"}, "dielectric constant κ": {"bar": "missed, with an error in a change of 37% (45% among films), against a bar of 15% and 90% for predicting no change", "least_change_taken_as_resolved": "57%"}, "Tauc gap": {"bar": "missed, with an error in a change of 23%, against a bar of 9% and 39% for predicting no change", "least_change_taken_as_resolved": "26%"}, "mean bond length": {"bar": "missed, with an error in a change of 2.7% among films, against a bar of 2% and 22% for predicting no change", "least_change_taken_as_resolved": "4%"}, "mean coordination number": {"bar": "missed, with an error in a change of 13% (15% among films), against a bar of 10% and 69% for predicting no change", "least_change_taken_as_resolved": "17%"}}}, "atoms_in_the_cell": {"Hf": 28, "N": 10, "O": 57, "Si": 8}, "density_g_per_cm3": 8.142, "youngs_modulus_gpa": 149.275, "mean_coordination": 5.694, "mean_bond_length_angstrom": 2.049, "formation_energy_ev_per_atom": -3.22, "bulk_modulus_gpa": 128.513, "shear_modulus_gpa": 57.132, "failures": [], "structure_from_the_learned_potential": {"cubic_cell_side_angstrom": 10.863, "positions_angstrom": {"Hf": [[5.457, 6.742, 10.072], [4.226, 4.073, 1.761], [1.994, 5.996, 0.027], [4.798, 10.078, 9.886], [2.868, 7.98, 7.85], [10.584, 9.436, 7.663], [0.653, 0.992, 5.371], [8.369, 4.876, 6.846], [6.567, 1.676, 1.715], [7.175, 7.681, 1.931], [8.371, 10.629, 10.393], [9.561, 4.175, 9.736], [6.391, 3.095, 9.517], [9.556, 8.653, 4.514], [4.362, 9.883, 1.989], [4.682, 4.723, 7.138], [2.286, 0.67, 8.134], [6.386, 5.007, 3.97], [3.553, 1.64, 4.369], [0.723, 5.551, 7.843], [1.03, 3.387, 2.668], [9.42, 1.803, 7.692], [6.392, 10.593, 4.585], [7.419, 9.337, 7.552], [1.119, 9.5, 1.026], [4.844, 7.738, 5.109], [8.945, 2.567, 3.913], [1.862, 8.96, 4.345]], "N": [[0.299, 0.684, 7.419], [7.887, 9.444, 3.457], [4.418, 0.368, 8.296], [4.406, 8.22, 9.206], [10.563, 9.596, 2.665], [2.108, 5.191, 2.013], [4.442, 5.269, 3.412], [7.994, 3.406, 8.171], [7.402, 6.96, 10.777], [9.007, 8.884, 6.441]], "O": [[5.029, 1.0, 5.594], [7.103, 7.352, 8.217], [2.472, 9.204, 2.432], [2.026, 5.305, 4.707], [5.709, 10.85, 0.796], [0.753, 7.554, 7.467], [0.039, 0.036, 10.804], [2.21, 0.199, 4.113], [3.009, 2.68, 2.633], [5.85, 3.305, 2.874], [4.084, 5.651, 0.302], [1.805, 9.623, 8.489], [6.099, 9.047, 6.049], [6.333, 5.22, 6.143], [9.741, 4.974, 0.799], [8.267, 3.129, 2.025], [2.551, 1.363, 6.288], [9.272, 8.55, 9.253], [3.131, 10.201, 0.301], [8.114, 4.08, 4.956], [9.981, 2.16, 9.794], [0.642, 2.547, 0.971], [9.523, 1.76, 5.703], [7.297, 1.503, 10.342], [7.419, 1.302, 3.773], [6.936, 0.505, 6.938], [1.153, 7.72, 0.267], [5.304, 2.884, 0.434], [5.46, 4.987, 8.952], [8.472, 9.067, 0.973], [10.458, 4.576, 3.592], [10.222, 5.613, 6.046], [6.803, 9.774, 9.512], [0.626, 4.935, 9.811], [5.374, 8.213, 1.284], [7.638, 4.249, 10.662], [1.815, 1.782, 9.688], [4.901, 9.376, 3.887], [9.192, 5.965, 8.675], [3.959, 3.547, 5.46], [6.307, 7.066, 3.885], [0.343, 9.781, 5.477], [4.999, 0.77, 3.04], [8.975, 6.766, 4.032], [1.559, 2.883, 4.758], [3.146, 7.391, 3.852], [7.384, 5.567, 2.197], [2.477, 6.245, 8.868], [8.519, 0.575, 1.522], [10.379, 3.813, 7.729], [2.282, 4.378, 7.12], [4.082, 6.578, 6.658], [5.37, 2.709, 7.684], [3.092, 8.845, 5.953], [0.456, 7.333, 4.328], [10.709, 1.796, 3.448], [8.955, 10.818, 8.45]], "Si": [[8.293, 7.231, 9.369], [2.885, 5.862, 3.402], [0.473, 1.609, 10.551], [5.419, 1.125, 7.186], [10.345, 5.972, 4.442], [8.976, 10.031, 2.246], [8.276, 4.571, 1.278], [2.398, 4.0, 5.566]]}}, "structure_relaxed_by_dft": {"cubic_cell_side_angstrom": 10.857, "positions_angstrom": {"Hf": [[5.408, 6.737, 10.12], [4.218, 4.054, 1.804], [2.017, 6.008, 0.076], [4.839, 10.075, 9.85], [2.86, 7.977, 7.812], [10.598, 9.469, 7.621], [0.637, 1.009, 5.356], [8.167, 5.193, 6.896], [6.547, 1.663, 1.777], [7.186, 7.694, 1.87], [8.373, 10.637, 10.305], [9.639, 4.153, 9.786], [6.428, 3.142, 9.482], [9.535, 8.641, 4.477], [4.378, 9.864, 1.961], [4.603, 4.744, 7.134], [2.285, 0.7, 8.118], [6.4, 5.048, 3.945], [3.544, 1.654, 4.357], [0.734, 5.526, 7.937], [0.965, 3.385, 2.675], [9.474, 1.892, 7.727], [6.383, 10.543, 4.597], [7.416, 9.288, 7.497], [1.132, 9.506, 1.023], [4.818, 7.663, 5.044], [8.891, 2.625, 4.031], [1.867, 8.992, 4.344]], "N": [[0.307, 0.694, 7.406], [7.853, 9.407, 3.366], [4.422, 0.384, 8.274], [4.46, 8.208, 9.134], [10.546, 9.594, 2.634], [2.074, 5.174, 2.044], [4.415, 5.292, 3.45], [8.057, 3.614, 8.152], [7.403, 6.945, 10.668], [9.009, 8.982, 6.374]], "O": [[5.013, 0.996, 5.562], [7.39, 7.098, 7.962], [2.484, 9.263, 2.432], [1.987, 5.318, 4.74], [5.743, 10.842, 0.776], [0.769, 7.54, 7.464], [0.025, 10.829, 10.752], [2.183, 0.226, 4.101], [2.964, 2.674, 2.621], [5.813, 3.305, 2.936], [4.085, 5.634, 0.358], [1.83, 9.641, 8.442], [6.103, 8.936, 6.004], [6.179, 5.396, 6.066], [9.822, 4.839, 0.92], [8.208, 3.107, 2.112], [2.546, 1.383, 6.268], [9.254, 8.569, 9.158], [3.162, 10.175, 0.26], [8.003, 4.144, 5.046], [9.885, 2.094, 9.891], [0.635, 2.433, 1.023], [9.514, 1.809, 5.755], [7.239, 1.457, 10.099], [7.421, 1.272, 3.807], [6.901, 0.422, 6.861], [1.152, 7.723, 0.294], [5.38, 2.928, 0.472], [5.422, 5.016, 8.934], [8.492, 9.064, 0.899], [10.391, 4.55, 3.7], [10.169, 5.544, 6.175], [6.821, 9.684, 9.451], [0.697, 4.92, 9.926], [5.369, 8.181, 1.194], [7.711, 4.202, 10.688], [1.763, 1.776, 9.685], [4.875, 9.351, 3.871], [9.421, 5.965, 8.766], [3.943, 3.542, 5.454], [6.28, 7.095, 3.751], [0.338, 9.787, 5.454], [4.999, 0.757, 3.017], [8.882, 6.716, 4.243], [1.542, 2.891, 4.742], [3.078, 7.397, 3.824], [7.431, 5.585, 2.164], [2.492, 6.257, 8.902], [8.467, 0.582, 1.458], [10.628, 3.656, 7.951], [2.306, 4.373, 7.132], [3.964, 6.575, 6.615], [5.435, 2.724, 7.629], [3.107, 8.864, 5.921], [0.393, 7.309, 4.357], [10.636, 1.819, 3.488], [8.958, 10.835, 8.38]], "Si": [[8.387, 7.182, 9.323], [2.841, 5.855, 3.418], [0.435, 1.56, 10.564], [5.423, 1.128, 7.151], [10.298, 5.941, 4.568], [8.964, 10.034, 2.184], [8.311, 4.515, 1.322], [2.379, 3.997, 5.571]]}}, "run_times": ["melt and quench on the learned potential PET-MAD-S 1.6 (with VASP's single points, to correct its pressure), 6 runs (95 to 106 atoms): 6,782 to 10,440 s each on 4 vCPUs (AMD EPYC).", "r²SCAN+rVV10 relaxation in VASP, 6 runs (95 to 106 atoms): 364 to 856 s each on 16 vCPUs (AMD EPYC, Intel Xeon).", "r²SCAN response to a field in VASP, 4 runs (95 to 106 atoms): 790 to 1,840 s each on 16 vCPUs (AMD EPYC, Intel Xeon).", "r²SCAN+rVV10 force constants in VASP, 4 runs (95 to 106 atoms): 493 to 1,066 s each on 16 vCPUs (AMD EPYC, Intel Xeon).", "r²SCAN+rVV10 elastic constants in VASP, with no result: 1,617 s on 16 vCPUs (AMD EPYC).", "HSE06 levels in VASP, 4 runs (95 to 106 atoms): 214 to 292 s each on 16 vCPUs (AMD EPYC, Intel Xeon).", "r²SCAN optical spectrum in VASP, 4 runs (95 to 106 atoms): 428 to 886 s each on 16 vCPUs (AMD EPYC, Intel Xeon).", "r²SCAN+rVV10 elastic constants in VASP, 5 runs (95 to 103 atoms): 1,008 to 1,454 s each on 16 vCPUs (AMD EPYC, Intel Xeon)."]}